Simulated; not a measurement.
{"formula": "ZnAs2", "space_group": "P2_1/c", "property": "point defect", "of": {"defect": "O on As's site", "site": ["As", "4e", 0.067, 0.7442, 0.8924]}, "method": {"name": "DD-RSH-CAM supercell at one k-point, with the atoms held where r²SCAN left them after a search in PBEsol, and corrected for its size", "program": "VASP 6.6.1, with our DFT code for the band gap and the permittivities, and pydefect 0.10.1 for the correction", "known_error": "Seventeen donors' levels were 0.19 eV from measured ones on average, but the six deeper than 0.1 eV were 0.4 off and the worst 1.7."}, "notes": ["Those differ slightly, which adds to the error of any difference between the runs, and can by itself fail a check.", "Only the nearest neighbours are listed, so longer bonds may be left out."], "caution": "Some of these results are doubtful; see the notes after them.", "structure": {"cell": {"a": 9.274, "b": 7.69, "c": 8.015, "beta": 102.48}, "sites": [["Zn", "4e", 0.0817, 0.2493, 0.3946], ["Zn", "4e", 0.3888, 0.6002, 0.2232], ["As", "4e", 0.067, 0.7442, 0.8924], ["As", "4e", 0.2377, 0.5127, 0.4329], ["As", "4e", 0.2434, 0.5082, 0.9364], ["As", "4e", 0.3852, 0.5759, 0.7194]], "relaxed_in": "r²SCAN", "starting_structure": "a measured one from the Crystallography Open Database"}, "values": {"host_band_gap_eV": 0.93, "stable_charges": [1, 0, -1], "transition_levels": [{"charges": "+1/0", "above_valence_band_eV": 0.16, "below_conduction_band_eV": 0.77}, {"charges": "0/-1", "above_valence_band_eV": 0.38, "below_conduction_band_eV": 0.55}]}, "ground_state": {"method": "r²SCAN", "program": "our DFT code", "energy_above_hull_meV_per_atom": 0, "magnetic_order": "none"}, "notes_on_the_results": {"notes": ["Charges from +1 to −1 were calculated, in a supercell of 48 atoms whose images lie 10.9 Å apart. There, at one mean-value k-point, away from Γ, VASP relaxed 13 defect structures with PBEsol, and then, with r²SCAN, the best at each charge that the defect held. A relaxation stops, often at its first step in the second functional, once it is predicted to gain under 4 meV more in the first or 8 meV in the second, and that gain is counted. One that runs out of steps may have up to 50 meV left. The size correction (after Kumagai and Oba) uses a static permittivity of 11.2 to 12.5 by axis, from our DFT code's perturbation theory with r²SCAN. That functional gives this crystal a direct gap of only 0.52 eV, so the permittivity is a rough one, from a coarse k-mesh that avoids the points of high symmetry. Of three sites it is on the one that is lowest at a charge of +1, by 0.20 and 0.26 eV in PBEsol. Its other charges were started only there, and on another site its levels may differ. Of the four sites that As has, only three were calculated.", "VASP then ran DD-RSH-CAM on three of the defect's structures and on the perfect cell, with the atoms held. Those are the states that were stable in r²SCAN or might become so, and the hybrid hasn't tested any other charge. The valence-band top is the perfect cell's highest level, moved by r²SCAN's step from its k-point to the true top, and the gap of 0.9 eV is DD-RSH-CAM's by our DFT code. DD-RSH-CAM's share of exact exchange falls from 100% at short range to 9% at long range, which is the inverse of the crystal's electronic permittivity, and is half way between at 0.4 Å.", "As the Fermi level rises through the gap, the defect's charge goes from +1 to 0, then −1. (+1/0) lies 0.16 eV above the valence-band top and 0.77 eV below the conduction-band bottom. (0/−1) lies 0.38 eV above the valence-band top and 0.55 eV below the conduction-band bottom.", "Counting from the valence-band top, the study from r²SCAN's energies, in HSE06's gap of 0.9 eV, has (+1/0) at 0.04 eV; (0/−1) at 0.35 eV. That puts (+1/0) 0.88 eV and (0/−1) 0.56 eV below HSE06's conduction-band bottom.", "At a charge of +1, it has 2 As at 2.02 Å and 2 Zn at 2.28 Å, where As had 2 Zn at 2.41 Å and 2 As at 2.42 Å, and lies 0.3 Å off the site. At a charge of 0, with one unpaired electron and 63% of the atoms' spin on one As, it has 1 As at 1.87 Å and 2 Zn at 2.03 Å, where As had 2 Zn at 2.41 Å and 2 As at 2.42 Å, and lies 0.5 Å off the site. At a charge of −1, it has 1 As at 1.86 Å and 2 Zn at 2.00 Å, where As had 2 Zn at 2.41 Å and 2 As at 2.42 Å, and lies 0.9 Å off the site, and one Zn atom has moved 1.3 Å towards the defect's site.", "At a charge of −1, DD-RSH-CAM leaves a force of 0.9 eV/Å, net of any in the perfect cell, on an atom, so that state might gain up to some tenths of an eV by relaxing.", "The charge 0 is stable by only 0.11 eV, which is within this method's error, so it may not be stable at all.", "The remaining notes are on the crystal's structure and ground state.", "At its size, the gap in r²SCAN is typically 20 to 40% too narrow, by our tests, and can be under half the real one."]}, "run_times": {"this_property": ["Our DFT code, r²SCAN DFPT permittivity and Born charges with their ground state (24 atoms, 72 k-points, further k-points of its own for the field's response): 11 min on 16 vCPUs (AMD EPYC).", "Our DFT code, RPA@r²SCAN dielectric matrix at one q-point with its ground state (24 atoms, 1 k-point, 2,328 empty bands, 100 eV screening cutoff): 48 s on 16 vCPUs (AMD EPYC).", "Our DFT code, DD-RSH-CAM single point (24 atoms, 30 k-points): 3.9 min on 32 vCPUs (AMD EPYC).", "Our DFT code, DD-RSH-CAM's screened stand-in single point with band energies (24 atoms, 30 k-points, bands at 2 k-points): 5.0 min on 32 vCPUs (AMD EPYC).", "Our DFT code, r²SCAN single point (24 atoms, 3×3×3 k-mesh): 22 s on 4 vCPUs (AMD EPYC).", "Our DFT code, HSE06 single point with band energies (24 atoms, 30 k-points, bands at 2 k-points): 3.9 min on 32 vCPUs (AMD EPYC).", "Our DFT code, r²SCAN single point with band energies (24 atoms, 36 k-points, bands at 4 k-points): 10 s on 16 vCPUs (AMD EPYC).", "Our DFT code, r²SCAN DFPT permittivity and Born charges with their ground state (24 atoms, 18 k-points): 9.9 min on 16 vCPUs (AMD EPYC).", "Our DFT code, r²SCAN DFPT Γ-point phonons with their ground state (24 atoms, 18 k-points): 60 min on 16 vCPUs (AMD EPYC).", "pydefect, finite-size charge corrections, 14 runs: 2 to 3 s each on 4 vCPUs (AMD EPYC), summing to 30 s.", "Its runs, timed or not, include those on the perfect crystal, and the semilocal search for the defect's structures."]}}